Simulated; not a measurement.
{"material": "amorphous SiO₂/largely crystalline HfO₂ with an oxide layer of 50% Cs and 50% Hg", "family": "dipole layers between amorphous silica and largely crystalline hafnia", "design": {"dopant": "Hg", "codopant": "Cs", "share": 50}, "added_cations_1e14_per_cm2": {"Cs": 3.63, "Hg": 3.63}, "method": "Learned potentials made this structure. NEP89 quenched the two films, and PET-MAD relaxed them, and then, with every mass set to 25 u, melted the middle of the stack at 5000 K, held it at 3200 K for 4.5 ps, cooled it to 1400 K in 9 ps and then to 100 K, and relaxed it. r²SCAN at 500 eV (PAW, Γ point, dipole correction) then relaxed it for up to 12 steps, towards 0.12 eV/Å. Atoms tagged 0 stayed where the potentials put them, and those tagged 2 moved as one body. The undoped stacks' and crystalline oxides' values were calculated beforehand in the DFT code, with the same PAW files. A threshold shift is the vacuum step of a blank, which is the same stack with a layer of HfO₂, less this stack's.", "check_against_measurements": "This method missed its check: for six elements, differences between mean shifts were 0.32 V off, where 0.25 was allowed and predicting no change gives 0.44. That supports a large change's direction, and not its size. The other quantities are unchecked. No measured shift was compared for Cs. No measured shift was compared for Hg.", "limits": "There is no silicon channel, gate metal or fixed charge, and the layer was put at the interface by hand. The potentials have no explicit long-range electrostatics. PET-MAD's energies favour large dipoles more than r²SCAN's do, so it probably exaggerates differences between layers. The slab's free faces can set its gap. The melt's height is fixed by an assumed volume for each oxide, which the added thickness mostly repeats.", "note": "This is one small glass. Its step scatters from glass to glass by 0.6 to 1.2 V, depending on the layer, so only the mean of many is a prediction. A state's shares are as the DFT code divides it among the atoms, and another division would give other shares.", "zero_of_the_shifts": "The blank only adds HfO₂ to HfO₂, which should shift nothing, yet its vacuum step lies 0.26 ± 0.05 V from that of the stack with no layer, for an unknown cause. So the zero of these shifts is unsure by about that much, and those from the blank were mostly more negative than the measured ones.", "threshold_shift_of_all_cells_V": {"mean": -1.656, "standard_error": 0.107, "cells": 99, "mean_from_the_stack_with_no_layer": -1.392}, "r2SCAN": {"vacuum_step_hafnia_less_silica_eV": -1.782, "slab_gap_eV": 2.179, "highest_filled_state_shares": {"O": 0.91, "Si": 0.05, "Hf": 0.0, "Hg": 0.01, "Cs": 0.03}, "lowest_empty_state_shares": {"O": 0.48, "Si": 0.01, "Hf": 0.06, "Hg": 0.42, "Cs": 0.03}, "threshold_shift_V": 0.68, "largest_force_left_eV_per_angstrom": 0.103, "dopants": {"Cs": {"effective_coordination_number": 6.41, "oxygen_bond_angstrom": 3.137, "share_of_its_oxygens_on_Si": 0.86, "share_of_its_oxygens_on_Hf": 0.23}, "Hg": {"effective_coordination_number": 3.24, "oxygen_bond_angstrom": 2.367, "share_of_its_oxygens_on_Si": 0.38, "share_of_its_oxygens_on_Hf": 0.69}}, "Si_O_Si_bridges": 42, "oxygens_on_one_Si": 12, "O_O_bonds": 1}, "structure_from_the_learned_potentials": {"cell_angstrom": [10.5, 10.5, 30.0], "elements": "O Si O Si O O Si Si O Si O Si O O O O Si O O O O Si Si O O O Si O O O O O Si O O O O Si O O O O Si O O Si Si Si O O O Si O O Si O O O O O O Si Si O O O O O Si Si Si Si O O O O O Hf O Hf O Hf O O O O Hf O O O Hf O O O Hf Hf O O O O O Hf O O O Hf O O O O O Hf Hf Hf Hf Hf Hf O O Hf O O O O Hf Hf O Hf O O Hf O Hf O O O O Hf Hf Hf O O O O Hg O O Cs O Cs O Hg Cs O O Hg Hg Cs", "tags": "11000111100000111010100001100110101010001001010000001100100111111111110012121112111122121221121111122122122212211212212221221212222211112212121111111111111111", "positions_angstrom": [[10.408, 6.983, 12.415], [7.901, 1.191, 10.595], [5.775, 4.204, 5.727], [0.482, 7.724, 6.37], [7.397, 4.171, 7.737], [2.818, 3.656, 10.129], [1.578, 0.784, 11.852], [1.195, 7.952, 12.198], [5.85, 1.105, 13.734], [7.151, 4.893, 6.29], [1.87, 5.605, 8.606], [2.647, 4.184, 8.616], [4.549, 8.046, 6.628], [10.038, 4.964, 7.602], [7.089, 2.423, 9.851], [6.835, 5.268, 10.844], [6.153, 6.564, 10.123], [0.224, 9.252, 5.826], [7.334, 7.743, 10.034], [6.677, 8.81, 7.741], [1.118, 2.341, 11.73], [1.114, 0.074, 6.279], [10.056, 5.0, 5.971], [2.691, 8.866, 8.531], [0.391, 0.531, 7.647], [1.094, 4.896, 11.69], [2.082, 3.645, 11.575], [0.072, 7.45, 7.946], [1.223, 1.496, 5.497], [9.975, 5.945, 9.996], [1.768, 5.372, 17.22], [8.544, 4.627, 5.466], [2.446, 9.303, 10.045], [0.797, 4.043, 5.49], [0.926, 7.9, 18.295], [3.434, 2.932, 5.782], [7.132, 10.304, 10.128], [5.918, 7.465, 7.259], [4.088, 4.281, 7.881], [10.306, 6.548, 5.488], [2.66, 7.382, 12.608], [8.363, 1.619, 7.832], [0.286, 5.98, 8.626], [6.908, 3.506, 13.036], [2.669, 10.062, 6.332], [7.39, 4.964, 12.397], [9.507, 0.617, 8.454], [7.537, 9.067, 9.087], [5.611, 6.534, 8.552], [2.092, 7.518, 6.318], [8.942, 9.605, 8.559], [4.738, 3.371, 6.684], [7.994, 1.328, 12.21], [9.45, 1.131, 10.019], [7.131, 2.637, 8.222], [1.788, 3.089, 7.744], [9.021, 4.714, 12.16], [5.706, 2.26, 7.455], [6.842, 6.506, 6.322], [4.996, 8.348, 13.287], [3.775, 9.126, 10.931], [7.196, 1.967, 13.52], [4.16, 7.976, 12.028], [4.865, 6.855, 11.057], [2.742, 0.607, 12.889], [1.269, 8.32, 10.628], [0.252, 10.356, 12.408], [1.91, 0.307, 10.306], [0.638, 6.473, 17.479], [10.184, 5.617, 11.55], [1.808, 2.898, 6.106], [3.081, 8.616, 6.966], [10.328, 5.757, 18.76], [2.067, 9.072, 24.53], [0.338, 3.164, 18.846], [5.567, 9.07, 24.526], [3.848, 8.405, 18.762], [0.337, 6.879, 20.467], [7.348, 0.264, 19.062], [3.818, 2.672, 24.092], [3.786, 3.11, 18.686], [3.897, 1.756, 20.372], [0.872, 9.261, 13.183], [7.42, 5.406, 18.792], [3.82, 4.142, 22.701], [7.319, 4.141, 22.71], [7.307, 1.684, 20.475], [2.076, 6.629, 24.474], [2.06, 8.047, 20.67], [0.317, 4.145, 22.713], [7.317, 2.668, 24.096], [5.726, 8.151, 20.428], [5.508, 0.275, 20.789], [9.067, 6.628, 24.481], [3.992, 7.006, 20.39], [0.404, 1.663, 20.393], [3.696, 0.37, 18.888], [9.135, 0.276, 20.835], [1.836, 5.441, 20.772], [2.071, 3.821, 24.522], [7.321, 1.416, 22.51], [5.476, 9.683, 18.945], [3.826, 6.67, 22.516], [0.31, 1.419, 22.515], [2.125, 2.776, 20.572], [5.57, 5.259, 22.998], [0.315, 9.39, 22.716], [7.32, 6.668, 22.519], [9.043, 2.797, 20.692], [3.816, 9.39, 22.709], [9.065, 3.819, 24.53], [9.054, 4.116, 19.211], [2.196, 4.316, 19.074], [3.819, 7.921, 24.103], [2.164, 9.49, 19.272], [0.317, 7.924, 24.11], [9.067, 5.26, 23.006], [2.065, 0.262, 20.888], [5.569, 1.376, 24.462], [7.318, 7.92, 24.106], [3.816, 1.415, 22.51], [8.887, 10.201, 17.085], [7.32, 9.388, 22.712], [5.569, 6.626, 24.476], [9.06, 9.689, 19.075], [0.316, 2.672, 24.1], [5.864, 0.066, 17.074], [5.568, 0.004, 22.993], [0.319, 6.671, 22.524], [9.065, 9.071, 24.534], [2.066, 0.007, 22.999], [5.565, 3.818, 24.523], [7.278, 6.816, 20.342], [9.161, 8.031, 20.249], [3.081, 3.848, 12.811], [9.062, 5.506, 20.877], [2.066, 1.38, 24.467], [9.066, 0.008, 23.0], [7.534, 1.078, 16.895], [2.07, 5.261, 23.0], [5.685, 2.781, 20.477], [9.064, 1.377, 24.473], [7.863, 2.654, 18.262], [5.626, 5.687, 20.904], [5.588, 4.309, 18.674], [3.718, 5.699, 18.993], [10.107, 6.638, 16.223], [0.046, 3.748, 14.724], [7.236, 8.21, 18.49], [3.537, 9.667, 15.201], [7.114, 6.088, 13.443], [3.441, 2.529, 16.176], [4.561, 5.742, 14.658], [0.415, 0.113, 18.958], [7.942, 1.834, 14.987], [4.28, 2.253, 13.2], [8.409, 7.42, 17.034], [7.855, 8.835, 13.265]]}, "structure_after_r2SCAN": {"cell_angstrom": [10.5, 10.5, 30.0], "elements": "O Si O Si O O Si Si O Si O Si O O O O Si O O O O Si Si O O O Si O O O O O Si O O O O Si O O O O Si O O Si Si Si O O O Si O O Si O O O O O O Si Si O O O O O Si Si Si Si O O O O O Hf O Hf O Hf O O O O Hf O O O Hf O O O Hf Hf O O O O O Hf O O O Hf O O O O O Hf Hf Hf Hf Hf Hf O O Hf O O O O Hf Hf O Hf O O Hf O Hf O O O O Hf Hf Hf O O O O Hg O O Cs O Cs O Hg Cs O O Hg Hg Cs", "tags": "11000111100000111010100001100110101010001001010000001100100111111111110012121112111122121221121111122122122212211212212221221212222211112212121111111111111111", "positions_angstrom": [[10.464, 6.983, 12.435], [7.916, 1.212, 10.546], [5.775, 4.204, 5.727], [0.482, 7.724, 6.37], [7.397, 4.171, 7.737], [2.847, 3.649, 10.118], [1.628, 0.802, 11.838], [1.219, 7.99, 12.216], [6.022, 1.212, 13.8], [7.151, 4.893, 6.29], [1.87, 5.605, 8.606], [2.647, 4.184, 8.616], [4.549, 8.046, 6.628], [10.038, 4.964, 7.602], [7.083, 2.441, 9.841], [6.887, 5.294, 10.79], [6.161, 6.576, 10.111], [0.224, 9.252, 5.826], [7.324, 7.764, 10.045], [6.677, 8.81, 7.741], [1.165, 2.359, 11.745], [1.114, 0.074, 6.279], [10.056, 5.0, 5.971], [2.691, 8.866, 8.531], [0.391, 0.531, 7.647], [1.158, 4.91, 11.699], [2.14, 3.654, 11.569], [0.072, 7.45, 7.946], [1.223, 1.496, 5.497], [10.005, 5.963, 10.011], [2.342, 5.637, 16.78], [8.544, 4.627, 5.466], [2.47, 9.324, 10.036], [0.797, 4.043, 5.49], [1.522, 8.162, 17.847], [3.434, 2.932, 5.782], [7.138, 10.323, 10.114], [5.918, 7.465, 7.259], [4.088, 4.281, 7.881], [10.306, 6.548, 5.488], [2.696, 7.442, 12.617], [8.363, 1.619, 7.832], [0.286, 5.98, 8.626], [6.878, 3.601, 12.915], [2.669, 10.062, 6.332], [7.456, 5.034, 12.33], [9.507, 0.617, 8.454], [7.537, 9.067, 9.087], [5.611, 6.534, 8.552], [2.092, 7.518, 6.318], [8.942, 9.605, 8.559], [4.738, 3.371, 6.684], [8.042, 1.399, 12.135], [9.471, 1.143, 10.003], [7.131, 2.637, 8.222], [1.788, 3.089, 7.744], [9.076, 4.714, 12.139], [5.706, 2.26, 7.455], [6.842, 6.506, 6.322], [5.06, 8.394, 13.228], [3.819, 9.126, 10.888], [7.303, 2.111, 13.409], [4.192, 7.99, 12.001], [4.876, 6.831, 11.063], [2.808, 0.583, 12.854], [1.286, 8.371, 10.651], [0.29, 10.4, 12.393], [1.956, 0.338, 10.29], [1.21, 6.74, 17.036], [10.246, 5.629, 11.556], [1.808, 2.898, 6.106], [3.081, 8.616, 6.966], [10.899, 6.035, 18.31], [2.661, 9.374, 24.078], [0.911, 3.436, 18.396], [6.161, 9.372, 24.074], [4.417, 8.666, 18.348], [0.931, 7.161, 20.014], [7.917, 0.496, 18.668], [4.412, 2.974, 23.64], [4.425, 3.408, 18.257], [4.506, 2.044, 19.934], [0.852, 9.296, 13.196], [8.03, 5.676, 18.338], [4.414, 4.444, 22.249], [7.913, 4.442, 22.258], [7.902, 1.98, 20.024], [2.67, 6.931, 24.022], [2.628, 8.344, 20.242], [0.911, 4.447, 22.262], [7.911, 2.97, 23.645], [6.308, 8.411, 20.004], [6.09, 0.563, 20.361], [9.661, 6.93, 24.03], [4.565, 7.27, 19.939], [0.988, 1.947, 19.938], [4.278, 0.642, 18.47], [9.741, 0.573, 20.382], [2.439, 5.73, 20.308], [2.665, 4.122, 24.07], [7.915, 1.717, 22.058], [6.046, 9.924, 18.536], [4.42, 6.972, 22.064], [0.904, 1.721, 22.064], [2.722, 3.06, 20.098], [6.164, 5.561, 22.546], [0.909, 9.692, 22.264], [7.914, 6.97, 22.067], [9.646, 3.092, 20.294], [4.41, 9.692, 22.257], [9.659, 4.121, 24.078], [9.646, 4.39, 18.804], [2.812, 4.586, 18.616], [4.413, 8.223, 23.651], [2.744, 9.777, 18.846], [0.911, 8.225, 23.658], [9.661, 5.562, 22.554], [2.642, 0.556, 20.448], [6.163, 1.678, 24.01], [7.912, 8.222, 23.654], [4.41, 1.717, 22.058], [9.44, 10.464, 16.667], [7.914, 9.689, 22.26], [6.163, 6.928, 24.024], [9.653, 9.958, 18.641], [0.91, 2.974, 23.648], [6.398, 0.216, 16.684], [6.162, 0.306, 22.541], [0.913, 6.973, 22.072], [9.659, 9.373, 24.082], [2.66, 0.309, 22.547], [6.159, 4.12, 24.071], [7.868, 7.092, 19.881], [9.759, 8.314, 19.819], [3.163, 3.829, 12.785], [9.656, 5.791, 20.432], [2.66, 1.682, 24.015], [9.66, 0.31, 22.548], [8.022, 1.281, 16.575], [2.664, 5.563, 22.548], [6.281, 3.067, 20.061], [9.658, 1.679, 24.021], [8.429, 2.892, 17.925], [6.218, 5.956, 20.442], [6.209, 4.595, 18.194], [4.297, 5.984, 18.529], [10.694, 6.902, 15.773], [0.324, 3.842, 14.632], [7.829, 8.452, 18.058], [3.54, 9.544, 15.129], [7.223, 6.177, 13.365], [3.319, 2.35, 16.038], [4.706, 5.728, 14.616], [1.004, 0.393, 18.503], [8.255, 2.119, 14.743], [4.358, 2.205, 13.184], [8.997, 7.678, 16.588], [7.88, 8.94, 13.187]]}, "run_times": ["melt and quench of 2 cells with the learned potential PET-MAD, 64 runs (158 atoms): 2,548 to 8,130 s each on 4 vCPUs (AMD EPYC, Intel Xeon).", "r²SCAN relaxation, 119 runs (158 atoms): 164 to 1,508 s each on 16 vCPUs (AMD EPYC, Intel Xeon).", "HSE06 single point, 3 runs (158 atoms): 474 to 675 s each on 16 vCPUs (AMD EPYC)."]}